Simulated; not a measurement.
{"formula": "TiF3", "space_group": "R-3c", "property": "relaxed structure and ground state", "method": {"name": "OFR2", "program": "VASP 6.6.1", "in_general": "The crystal is relaxed with density functional theory in VASP, a plane-wave PAW code, using OFR2, a meta-GGA functional that takes the density's Laplacian in place of the orbitals' kinetic energy, with spin. DFT starts from a learned potential's guess (PET-MAD or PET-OMat) where that lies near the starting structure, and from the starting structure too where the guess goes far. A few collinear magnetic orders are tried wherever a moment survives, and the relaxation keeps the starting symmetry unless such an order lowers it. All this is at 0 K, for perfectly ordered crystals, without zero-point energy, spin–orbit coupling, a Hubbard U or long-range dispersion forces. VASP gives the energies, forces and stresses, and our own optimiser moves the atoms and the cell, with the stress corrected for the finite cutoff. In our tests 14 of 17 magnets with up to four atoms gave a result, for 4 to 38 core-hours each, and most larger ones hadn't after three hours on 16 CPUs. Its stress missed its energy's slope by enough to move the volumes of elemental H, Mn and Fe by 4 to 5%, and its forces on Zr were noisy by up to 0.08 eV/Å. Two elements that it doesn't take here converged in it to energies that seem too low by over 0.1 eV per atom, and a compound could do the same.", "caveats": ["In our tests this functional took one or more elements, which it isn't run on, to energies that seem too low by over 0.1 eV per atom. A compound could do the same."]}, "caution": "Some of these results are doubtful; see the notes after them.", "structure": {"cell": {"a": 5.186, "c": 13.824}, "sites": [["Ti", "6b", 0, 0, 0], ["F", "18e", 0.3997, 0, 0.25]], "relaxed_in": "OFR2", "starting_structure": "a measured one from the Crystallography Open Database", "before_relaxation": {"space_group": "R-3c", "cell": {"a": 5.434, "c": 13.642}, "sites": [["Ti", "6b", 0, 0, 0], ["F", "18e", 0.4397, 0, 0.25]]}}, "values": {"volume_Å3_per_atom": 13.42, "density_g_per_cm3": 3.24, "formation_energy_eV_per_atom": -3.354, "band_gap_eV": 0.15, "least_direct_gap_eV": 0.29, "magnetic_order": "antiferromagnetic", "net_spin_moment_μB_per_formula_unit": 0.0, "largest_atomic_spin_moment_μB": 0.7}, "measured": ["Measured at an unlisted temperature: a = 5.434 Å and c = 13.642 Å (Hoppe and Becker, Zeitschrift für anorganische und allgemeine Chemie 568, 126, 1989; COD 1540115). The relaxed volume is 7.7% smaller. In the measured cell, the relaxed fractional coordinates put every atom within 0.22 Å of its measured place."], "notes_on_the_results": {"notes": ["Relaxed TiF₃: space group R-3c, 8 atoms in the primitive cell, 13.42 Å³ per atom, 3.24 g/cm³", "Neighbours: Ti has 6 F at 1.96 Å [TiF₆ octahedron]. F has 2 Ti at 1.96 Å (149° apart). The shortest Ti–Ti distance is 3.78 Å.", "DFT ends in this structure both from the starting structure and from a learned potential's guess.", "Formation energy: −3.354 eV per atom, from hcp Ti (space group P6_3/mmc) and F₂ molecules.", "Magnetism: antiferromagnetic, with no net moment. Spins are opposed in 1/6 of the Ti–Ti pairs at 3.78 Å and in 1/3 at 5.19 Å. The spins form (012) layers 3.8 Å apart, two up and two down. The pairs that F bridges at over 140° are Ti–F–Ti at 3.78 Å (149°), 1/6 opposed. The moments within atomic spheres, whose radii are about 0.4 of each atom's shortest bond and so grow with it, are Ti ±0.70 μB.", "This is the lowest state found from 15 collinear starts. On one structure close to the final one, rougher runs with fewer k-points give the states these energies in meV per Ti, by the share of Ti–Ti pairs that are opposed: parallel, 0; this order (1/6 at 3.78 Å and 1/3 at 5.50 Å), +0.8; 1/3 at 3.78 Å and 2/3 at 5.50 Å, +2.5; 2/3 at 3.78 Å and 2/3 at 5.50 Å, +8.5; all at 3.78 Å and none at 5.50 Å, +143. With each relaxed and with the full k-points, this state lies 18.2 meV per Ti below parallel spins. The list leaves out further states, from +43 up.", "This order's structure is far from that of the state with which it's compared, and no relaxation from it ended with parallel spins, so their difference isn't counted as a coupling.", "This order strains the crystal by up to 1.2% and shifts atoms by up to 0.06 Å, which is averaged out in the structure above. Before that averaging, Ti has 6 F (2 at 1.93, 2 at 1.97 and 2 at 1.98 Å).", "Band gap (OFR2): 0.15 eV, indirect. The least direct gap is 0.29 eV. That is in the zone of the magnetic cell, which is 4 times as large as the crystal's primitive cell and folds its bands."]}, "run_times": {"this_calculation": ["VASP, OFR2 single point, 11 runs (light settings): from 82 s (8 atoms, 5×5×5 k-mesh) to 6.0 min (16 atoms, 64 k-points, spin-polarised) on 4 vCPUs, summing to 30 min.", "VASP, OFR2 single point, 13 runs (spin-polarised): from 3.6 min (16 atoms, 64 k-points, light settings) to 2.2 h (32 atoms, 50 k-points) on 16 vCPUs, summing to 8.3 h.", "The learned potential PET-OMat, finite-difference Hessian to precondition DFT's relaxation, 13 runs: from 6 s to 15 s (both of those: 8 atoms) on 4 vCPUs, summing to 2.2 min.", "VASP, OFR2 relaxation, 7 runs: from 5.2 min (8 atoms, 6×6×6 k-mesh, 5 steps) to 91 min (16 atoms, 48 k-points, spin-polarised, 23 steps) on 16 vCPUs, summing to 3.0 h.", "VASP, OFR2 relaxation, 5 runs (spin-polarised): from 36 min (16 atoms, 96 k-points, 5 steps) to 7.9 h (32 atoms, 50 k-points, 22 steps) on 32 vCPUs, summing to 20 h.", "VASP, OFR2 relaxation, unfinished (32 atoms, 50 k-points, spin-polarised): 10 h on 32 vCPUs (AMD EPYC).", "VASP, OFR2 single point with band energies (32 atoms, 50 k-points, bands at 125 k-points, spin-polarised): 3.0 h on 32 vCPUs (AMD EPYC).", "Together these used 1254 vCPU-hours."]}}